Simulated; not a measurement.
{"formula": "YIr", "space_group": "Pm-3m", "property": "a calculation that gave no result", "of": "relaxed structure and ground state", "method": {"name": "vdW-DF-cx", "program": "VASP 6.6.1", "in_general": "The crystal is relaxed with density functional theory in VASP, a plane-wave PAW code, using vdW-DF-cx, a nonlocal van der Waals functional, with spin. DFT starts from a learned potential's guess (PET-MAD or PET-OMat) where that lies near the starting structure, and from the starting structure too where the guess goes far. A few collinear magnetic orders are tried wherever a moment survives, and the relaxation keeps the starting symmetry unless such an order lowers it. All this is at 0 K, for perfectly ordered crystals, without zero-point energy, spin–orbit coupling or a Hubbard U. VASP gives the energies, forces and stresses, and our own optimiser moves the atoms and the cell, with the stress corrected for the finite cutoff."}, "notes": ["Its times may leave out other runs that it had begun."], "structure": {"relaxed_in": null, "starting_structure": "a measured one from the Crystallography Open Database", "before_relaxation": {"space_group": "Pm-3m", "cell": {"a": 3.4}, "sites": [["Y", "1a", 0, 0, 0], ["Ir", "1b", 0.5, 0.5, 0.5]]}}, "notes_on_the_results": {"notes": ["The electrons did not reach self-consistency."]}, "run_times": {"this_calculation": ["VASP, vdW-DF-cx single point, 8 runs (light settings): from 19 s (2 atoms, 1,024 k-points) to 82 s (4 atoms, 512 k-points, spin-polarised) on 16 vCPUs, summing to 5.2 min.", "The learned potential PET-OMat, finite-difference Hessian to precondition DFT's relaxation, 3 runs (2 atoms): 7 to 9 s each on 4 vCPUs (AMD EPYC), summing to 25 s.", "VASP, vdW-DF-cx relaxation, 2 runs (2 atoms, 1,372 k-points, spin-polarised, 3 steps): 1.8 to 5.3 min each on 16 vCPUs (AMD EPYC).", "VASP, vdW-DF-cx relaxation, with its SCF unconverged, 2 runs (2 atoms, 2,916 k-points): 8.3 to 9.4 min each on 16 vCPUs.", "VASP, check of an input that wasn't run, unfinished: 1 s on 16 vCPUs (AMD EPYC).", "Together these used 8.0 vCPU-hours."]}}